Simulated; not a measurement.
{"formula": "LaCuOTe", "space_group": "P4/nmm", "property": "a calculation that gave no result", "of": "the paramagnet's gap, local moments and mass enhancement, from its d electrons' repulsion", "method": {"name": "DFT+DMFT, starting from the crystal as relaxed in r²SCAN", "program": "Quantum ESPRESSO 7.5", "settings": {"double_counting": "fixed", "bands": "pbesol", "kelvin": 600, "anion_u": true}, "in_general": "Dynamical mean-field theory solves open d shells' density–density repulsion by quantum Monte Carlo, without magnetic order, spin–orbit coupling or correlations between atoms. It starts from DFT, with a fixed U lowering anions' p levels. U is from linear response (±0.5 eV), and J 70% of the atom's. Gaps are mostly within 1 eV of measurement (Fe₂O₃'s is nearly doubled), γ within about threefold. Some Mott insulators stay metallic. This calculation starts from PBEsol's bands. In our tests its gaps on r²SCAN's and PBEsol's bands differed by up to about 0.8 eV, either way. On r²SCAN's its γ was lower in 9 of 10 metals, typically by 15%, and so further below measurement in 8. On r²SCAN's bands over a third of the high-spin oxides of Mn, Fe and Co didn't settle, and so got no values. On PBEsol's, the fluoride MnF₂'s gap is 2 to 4 eV too narrow. Quantum ESPRESSO gives the bands and U. TRIQS gives the orbitals and lattice sums, and w2dynamics the Monte Carlo, which TRIQS repeats. Our own scripts run the loop, fit the self-energy, and derive gaps, masses and γ."}, "notes": ["Its times may leave out other runs that it had begun."], "structure": {"origin_choice": 2, "cell": {"a": 4.178, "c": 9.376}, "sites": [["La", "2c", 0.25, 0.25, 0.3737], ["Cu", "2a", 0.75, 0.25, 0], ["O", "2b", 0.75, 0.25, 0.5], ["Te", "2c", 0.25, 0.25, 0.8266]], "relaxed_in": "r²SCAN", "starting_structure": "a calculated one from the Materials Project"}, "notes_on_the_results": {"notes": ["In PBEsol without spin, the d shell of Cu has under 0.25 states in the nearest 1.5 eV of the filled bands or of the empty ones. That is this method's cut-off, so it finds no open shell to correlate."]}, "run_times": {"this_calculation": ["Quantum ESPRESSO, PBEsol ground state with its orbital projections (8 atoms): 23 s on 16 vCPUs (AMD EPYC)."]}}